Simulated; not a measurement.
{"formula": "YBiO4", "space_group": "I4_1/a", "property": "elastic stiffness", "method": {"name": "r²SCAN, from the stresses under strains of about 1% with the atoms relaxed, at 0 K", "program": "dft", "known_error": "In our tests of r²SCAN on semiconductors and insulators without moments, the bulk modulus was typically 6% from the measured one (167 crystals), and the shear modulus 4%, mostly too high (57)."}, "notes": ["The constants are the independent ones, in Voigt's notation, with x along a and y in the plane of a and b.", "The values leave out spin–orbit coupling.", "The remaining notes are on the crystal's structure and ground state.", "The gap in r²SCAN is typically 20 to 30% too narrow, by our tests."], "caution": "The crystal's structure or ground state is in some doubt; see the notes after the results.", "values": {"bulk_modulus_GPa": null, "shear_modulus_GPa": null, "young_modulus_GPa": null, "poisson_ratio": null, "elastically_stable": false, "elastic_constants_GPa": {"C11": 256, "C12": 117, "C13": 67.7, "C33": 211, "C44": 28.8, "C66": 2.9, "C16": 42.4}, "density_g_per_cm3": 7.59}, "structure": {"origin_choice": 2, "cell": {"a": 5.327, "c": 11.164}, "sites": [["Y", "4a", 0, 0.25, 0.125], ["Bi", "4b", 0, 0.25, 0.625], ["O", "16f", 0.1994, 0.0063, 0.2799]], "relaxed_in": "r²SCAN", "starting_structure": "a calculated one from the Alexandria database"}, "ground_state": {"method": "r²SCAN", "program": "dft", "energy_above_hull_meV_per_atom": 8, "magnetic_order": "none"}, "notes_on_the_results": {"notes": ["The crystal is mechanically unstable, and has no moduli: a strain in the proportions ε₁ = −0.2, ε₂ = 0.2, ε₆ = 1 lowers its energy.", "The remaining notes are on the crystal's structure and ground state.", "The crystal lies 8 meV per atom above another structure of this formula, one built by analogy with a form of YTaO₄, in space group P2/c."]}, "run_times": {"this_property": ["r²SCAN relaxation in a fixed cell for the elastic constants, 5 runs (12 atoms, 128 k-points): from 7 s (1 step) to 23 s (5 steps) on 16 vCPUs (AMD EPYC), summing to 66 s."]}}